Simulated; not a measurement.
{"property": "core-level binding energies and their shifts (XPS)", "surface": "β-Si₃N₄(0001) with 6.0 NH₂ and 6.0 NH per nm²", "species": "What this step leaves on the surface.", "step": "Co-reactant's ligand exchange, on β-Si₃N₄(0001) with 6.0 NH₂ and 6.0 NH per nm²: first SiCl₄ binds at N–H and loses Cl as HCl; and in this step N₂H₄ replaces the grafted group's Cl with NHNH₂, releasing HCl", "equation": "N–SiCl₃* + N₂H₄ → N–SiCl₂(NHNH₂)* + HCl", "notation": "A star marks what is bound to the surface. The atoms before a grafted atom count the surface's hydrogens that its ligands have taken, and it may be bonded to more.", "molecules": ["SiCl₄, silicon tetrachloride", "N₂H₄, hydrazine", "HCl, hydrogen chloride"], "structure_from": "r²SCAN+rVV10 in our DFT code relaxed it, after a search with a learned potential. In that functional the step's energy is +0.15 eV, where a negative one is downhill. That doesn't show that the step occurs, and the product may have lower forms.", "series": ["Core levels after a step on several surfaces: first SiCl₄ binds at X–H and loses Cl as HCl; and in this step N₂H₄ replaces the grafted group's Cl with NHNH₂, releasing HCl, changing the surface", "Core levels after a step on β-Si₃N₄(0001) with 6.0 NH₂ and 6.0 NH per nm²: first MCl₄ binds at N–H and loses Cl as HCl; and in this step N₂H₄ replaces the grafted group's Cl with NHNH₂, releasing HCl, changing the central atom M", "Core levels after a step on β-Si₃N₄(0001) with 6.0 NH₂ and 6.0 NH per nm²: first a precursor of Si binds at N–H and loses Cl as HCl; and in this step N₂H₄ replaces the grafted group's Cl with NHNH₂, releasing HCl, changing the rest of the precursor", "Core levels after a step on β-Si₃N₄(0001) with 6.0 NH₂ and 6.0 NH per nm²: first SiCl₄ binds at N–H and loses Cl as HCl; and in this step HY replaces the grafted group's Cl with Y, releasing HCl, changing the molecule HY"], "slab": "The slab was cut from the bulk crystal, with five atomic planes. Its lowest layers are held at the bulk's places, and their cut bonds are capped with H. Its top was annealed with the learned potential PET-MAD-S 1.6, and r²SCAN+rVV10 then chose among several forms. Here its cell has 46 Si, 71 N, 47 H and 2 Cl in all, on 1.50 nm², which makes 0.67 of the added species per nm². The crystal's own narrow channels run straight through the slab, to its held back.", "definition": "A binding energy is the energy that takes one electron out of that atom's core shell, with the other electrons relaxed and the nuclei held, as in the main line of an X-ray photoelectron spectrum (XPS). It counts from the clean face's vacuum level, with the substrate's own lines held where they are on the clean face, as spectra are aligned in practice. A measured spectrum counts from the sample's Fermi level, and so lies several eV lower, so it's the distances between the lines here, the substrate's included, that compare with one. A shift is this line less the other, so that a positive one is a higher binding energy. Its initial-state part is the change in the depth of the shell's Kohn–Sham level without a hole, and its final-state part is the rest, which is negative where the hole is better screened. Satellites, multiplets and vibrations are left out.", "method": "Plane-wave PAW DFT in VASP 6.6.1, in r²SCAN, HSE06 and PBEsol, all on that one structure, with a cutoff of 450 eV, real-space projectors, Gaussian smearing of 0.05 eV, the Γ point, and the Coulomb kernel cut off across the vacuum. The PAW files are Si_GW, N_GW, H and Cl_GW. Each energy is the difference of two self-consistent total energies, with and without the hole (ΔSCF). The hole is spherical and has no spin, and the rest of the core is frozen. The runs have no spin. The electron leaves the slab. Our own classical correction turns the thin slab, with a hole in every cell, into a thick solid with one hole. It treats the hole as a charge in a layered dielectric (after Komsa and Pasquarello, Phys. Rev. Lett. 110, 095505, 2013), whose permittivity is the slab's own answer to a field in r²SCAN. With a hole the bands' fillings are held, with few or no empty bands, so VASP's warnings of too few bands and of their order are expected. The energy is minimised until a step gains under 3 meV, or for at most 16 steps (twice, if those still gain over 30), in PBEsol from the ground state's orbitals, and then in each other functional from the last one's. That aims at the state which grows out of the ground state, though where the hole pulls an empty level down, electrons can drift into it. Charges are Bader's, from critic2, and count the hole's own. They're only a rough guide to a shift, since a hole makes its atom's basin swell, and the border between two atoms of one element moves easily. So a species' gain of Bader electrons overstates what the hole draws from the slab, most of all where its atom is bonded to the surface. A bond here is a distance within about 0.4 Å of the sum of two covalent radii. For H that is 0.3 Å, so a line's fragment may be named without an H that bridges to the surface.", "scale": "The calculation gives only differences, so each functional is made to match one measured line of each element, which no shift depends on: Si 2p3/2 at 107.1 eV in SiH4 gas (our estimate from the 107.3 eV that Ozaki et al., 2016 give for Si 2p, which we take for the doublet's centre); Cl 2p3/2 at 207.39 eV in HCl gas (as given by Beach, 1985); N 1s at 405.52 eV in NH3 gas (as given by Jana and Herbert, 2023).", "known_errors": "Our lab check was on OH, water and small molecules on oxides, half of them on TiO₂. r²SCAN missed 14 measured shifts between two lines of one element in one sample by 0.30 eV on average, or 11% of their mean size (HSE06 by 0.31 eV and PBEsol by 0.29 eV), and by 1.1 at most, and had the right sign in 14 of the 14 of 0.2 eV or more. It missed 4 distances between lines of unlike elements by 0.34 eV on average, or 0.16% (HSE06 by 0.26 eV and PBEsol by 0.53 eV), and by 0.5 at most. That met our own marks. It had no case like this one, with such a species on this sort of substrate, so these values' errors may be larger. On the molecules by which we chose the PAW files, r²SCAN's shifts differed on average from those of all-electron PySCF, whose whole core relaxes, by 0.18 eV for Si (7%; 6 molecules; 0.11 eV in the final-state part alone), 0.09 eV for Cl (3%; 7 molecules; 0.03 eV in the final-state part alone) and 0.04 eV for N (1%; 8 molecules; 0.02 eV in the final-state part alone). In tests on a few insulators and semiconductors, a line moved by 0.03 eV on average and 0.16 at most with the holes twice as far apart, at the same coverage (21 holes, in PBEsol); by 0.03 eV on average and 0.10 at most with a thicker slab (9 holes, in PBEsol); by 0.01 eV on average and 0.08 at most with a finer k-mesh (15 holes, in PBEsol); by 0.03 eV on average and 0.13 at most with a cutoff of 600 eV and exact projectors (9 holes, in r²SCAN). Between our thin slabs of one compound, the distance of the substrate's own lines from each other varies by up to about 0.4 eV (0.7 in SrTiO₃). No shift of a surface species from a free molecule was checked against measurements, and such a one also has the error of the face's vacuum level. The lines are for this coverage, and include the field of the species in the other cells. In three PBEsol tests outside metals, a quarter of the coverage moved a line by 0.14 to 0.37 eV, or 14 to 27% of the species' change to the vacuum level. A line also depends on its structure: bonds 0.02 Å shorter moved one molecule's Hf 4f by 0.22 eV.", "doubts_on_the_structure": ["Each line's atom is described by its bonds in the structure that was used."], "substrate": {"about": "Its own lines are of a hole on one atom near the clean slab's middle, which is only 4 Å under its outermost atoms, moved by their initial-state shifts to the mean of that element's atoms there.", "binding_energy_eV": {"Si 2p3/2": {"r²SCAN": 104.67, "HSE06": 104.68, "PBEsol": 104.55}, "N 1s": {"r²SCAN": 400.42, "HSE06": 400.44, "PBEsol": 400.55}}, "standard_deviation_of_those_atoms'_levels_in_r²SCAN_eV": {"Si": 0.05, "N": 0.1}, "electronic_permittivity_in_the_slab's_middle_in_r²SCAN": 4.0, "change_of_the_vacuum_level_from_the_clean_face's_in_r²SCAN_eV": 0.26}, "lines": [{"line": "Si 2p3/2", "atom": "Si1", "which_is": "Si in Cl2H3N2Si, bonded to N and 2 Cl, and to N of the surface", "atoms_like_it_with_itself": 1, "bond_lengths_ang": {"N": [1.7], "Cl": [2.07, 2.07], "surface N": [1.67]}, "height_over_the_clean_face's_outermost_heavy_atom_ang": 1.6, "binding_energy_eV": {"r²SCAN": 106.72, "HSE06": 106.79, "PBEsol": 106.52}, "shifts": [{"from": "the substrate's own line", "eV": {"r²SCAN": 2.05, "HSE06": 2.11, "PBEsol": 1.97}, "initial-state_part_in_r²SCAN_eV": 1.68, "final-state_part_in_r²SCAN_eV": 0.37}, {"from": "free SiCl4's Si bonded to 4 Cl", "eV": {"r²SCAN": -3.48, "HSE06": -3.49, "PBEsol": -3.46}, "initial-state_part_in_r²SCAN_eV": -2.55, "final-state_part_in_r²SCAN_eV": -0.93}], "in_r²SCAN": {"bader_charge_without_and_with_the_hole_e": [3.0, 2.74], "species'_gain_of_bader_electrons_with_the_hole": 0.36, "correction_for_the_hole's_images_already_included_eV": 2.34}}, {"line": "Cl 2p3/2", "atom": "Cl2", "which_is": "Cl in Cl2H3N2Si, bonded to Si", "atoms_like_it_with_itself": 2, "bond_lengths_ang": {"Si": [2.07]}, "height_over_the_clean_face's_outermost_heavy_atom_ang": 2.6, "binding_energy_eV": {"r²SCAN": 204.22, "HSE06": 204.21, "PBEsol": 204.17}, "shifts": [{"from": "free SiCl4's Cl bonded to Si", "eV": {"r²SCAN": -2.49, "HSE06": -2.51, "PBEsol": -2.52}, "initial-state_part_in_r²SCAN_eV": -1.49, "final-state_part_in_r²SCAN_eV": -1.0}], "in_r²SCAN": {"bader_charge_without_and_with_the_hole_e": [-0.78, 0.01], "species'_gain_of_bader_electrons_with_the_hole": 0.13, "range_of_the_like_atoms'_initial-state_shifts_from_this_one_eV": [0.0, 0.15], "correction_for_the_hole's_images_already_included_eV": 2.43}}, {"line": "N 1s", "atom": "N3", "which_is": "N in Cl2H3N2Si, bonded to 2 H and N", "atoms_like_it_with_itself": 1, "bond_lengths_ang": {"H": [1.01, 1.02], "N": [1.42]}, "hydrogen_bonds": ["accepted from N, 2.37 Å from the H", "donated to N, 2.35 Å from the H"], "height_over_the_clean_face's_outermost_heavy_atom_ang": 1.9, "binding_energy_eV": {"r²SCAN": 404.49, "HSE06": 404.51, "PBEsol": 404.46}, "shifts": [{"from": "the substrate's own line", "eV": {"r²SCAN": 4.07, "HSE06": 4.07, "PBEsol": 3.91}, "initial-state_part_in_r²SCAN_eV": 2.61, "final-state_part_in_r²SCAN_eV": 1.46}, {"from": "free N2H4's N bonded to 2 H and N", "eV": {"r²SCAN": -1.47, "HSE06": -1.48, "PBEsol": -1.55}, "initial-state_part_in_r²SCAN_eV": 0.1, "final-state_part_in_r²SCAN_eV": -1.57}], "in_r²SCAN": {"bader_charge_without_and_with_the_hole_e": [-0.8, -0.92], "species'_gain_of_bader_electrons_with_the_hole": 0.12, "correction_for_the_hole's_images_already_included_eV": 2.39}}, {"line": "N 1s", "atom": "N4", "which_is": "N in Cl2H3N2Si, bonded to H, N and Si", "atoms_like_it_with_itself": 1, "bond_lengths_ang": {"H": [1.01], "N": [1.42], "Si": [1.7]}, "height_over_the_clean_face's_outermost_heavy_atom_ang": 2.2, "binding_energy_eV": {"r²SCAN": 403.98, "HSE06": 404.0, "PBEsol": 404.03}, "shifts": [{"from": "the substrate's own line", "eV": {"r²SCAN": 3.56, "HSE06": 3.56, "PBEsol": 3.48}, "initial-state_part_in_r²SCAN_eV": 2.49, "final-state_part_in_r²SCAN_eV": 1.07}, {"from": "free N2H4's N bonded to 2 H and N", "eV": {"r²SCAN": -1.98, "HSE06": -2.0, "PBEsol": -1.98}, "initial-state_part_in_r²SCAN_eV": -0.02, "final-state_part_in_r²SCAN_eV": -1.96}], "in_r²SCAN": {"bader_charge_without_and_with_the_hole_e": [-1.2, -1.07], "species'_gain_of_bader_electrons_with_the_hole": 0.13, "correction_for_the_hole's_images_already_included_eV": 2.4}}, {"line": "N 1s", "atom": "N5", "which_is": "surface N bonded to H and Si, and to Si of the species", "atoms_like_it_with_itself": 1, "bond_lengths_ang": {"H": [1.03], "Si": [1.74], "species Si": [1.67]}, "hydrogen_bonds": ["donated to N, 1.87 Å from the H"], "height_over_the_clean_face's_outermost_heavy_atom_ang": 0.0, "binding_energy_eV": {"r²SCAN": 401.61, "HSE06": 401.63, "PBEsol": 401.68}, "shifts": [{"from": "the substrate's own line", "eV": {"r²SCAN": 1.19, "HSE06": 1.19, "PBEsol": 1.13}, "initial-state_part_in_r²SCAN_eV": 0.74, "final-state_part_in_r²SCAN_eV": 0.45}], "in_r²SCAN": {"bader_charge_without_and_with_the_hole_e": [-2.04, -1.6], "correction_for_the_hole's_images_already_included_eV": 2.17}}], "agreement_of_the_functionals": {"shifts_whose_sign_they_agree_on": 8, "shifts_whose_sign_they_disagree_on": 0, "their_mean_span": "0.08 eV, or 3% of the shifts' mean size"}, "clean_face's_top_atoms'_binding_energies_in_r²SCAN_eV": ["N bonded to 2 H and Si, 0.0 Å deep: 402.16", "Si bonded to 4 N, 1.4 Å deep: 104.83", "N bonded to H and 2 Si, 1.5 Å deep: 400.95", "N bonded to 3 Si, 1.2 Å deep: 400.59", "Si bonded to 4 N, 2.9 Å deep: 104.71", "N bonded to 3 Si, 2.9 Å deep: 400.64"], "structure": {"about": "In Å, with z along the outward normal. The atoms with lines are numbered, and the rest of the species and the slab's nearest atoms follow.", "cell_ang": [[13.158, 0.0, 0.0], [-6.579, 11.395, 0.0], [0.0, 0.0, 22.0]], "atoms": ["Si1 0.00 0.00 0.00", "Cl2 -0.37 -1.78 0.99", "N3 -2.38 1.07 0.31", "N4 -0.99 1.27 0.54", "N5 -0.11 -0.33 -1.63", "Cl 1.87 0.60 0.65", "H -0.75 1.83 1.35", "H -2.78 1.90 -0.11", "H -2.87 0.85 1.18", "H -0.19 -1.32 -1.87", "Si -0.55 0.61 -3.02", "H -1.33 3.34 -0.77", "H -2.61 1.42 -2.39", "N -1.91 3.52 -1.59", "H -3.39 -0.28 -1.36", "H 2.17 0.22 -2.38", "H 1.86 2.97 -0.76", "H -2.51 4.32 -1.45", "N 0.12 2.19 -2.85", "N 0.13 -2.70 -3.10", "N -2.24 0.81 -3.11", "H 0.93 -2.83 -2.48", "N -0.13 -0.24 -4.48", "H 4.01 0.43 -1.42", "N -4.35 -0.48 -1.60", "N 2.49 0.85 -3.11", "H -1.41 -4.26 -0.76", "H -4.87 -0.77 -0.78", "Si 0.60 -1.81 -4.49", "H -4.48 4.01 -2.40", "N 2.26 3.34 -1.62"]}, "run_times": ["the ground state of a slab in VASP, in PBEsol and then r²SCAN and then HSE06, with its answer to a field (166 atoms): 1,047 s on 16 vCPUs (AMD EPYC).", "a core hole of a slab in VASP, in PBEsol and then r²SCAN and then HSE06, 5 runs (166 atoms): 894 to 1,376 s each on 16 vCPUs (AMD EPYC)."]}